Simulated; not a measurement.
{"property": "capture of carriers at a defect's level", "host": "α-Al₂O₃", "formula": "Al2O3", "space_group": "R-3c", "defect": "F on a site of O next to Hf on a site of Al", "symbol": "F_O–Hf_Al", "level": "(0/-1)", "method": "Every value is calculated by DFT, and not measured, in our plane-wave PAW DFT code. Each is under its method's name: the screened hybrid HSE06; DD-r²SCAN, which is r²SCAN with a share of 1/ε∞ = 0.322 of unscreened exact exchange; the middle-range hybrid HISS; or plain r²SCAN, whose gap is too narrow. The cell has 190 sites, on r²SCAN's lattice, with one mean-value k-point and smooth cutoffs centred on 510 eV (HSE06 and HISS) and 570 eV (DD-r²SCAN and r²SCAN). Each charge's start came from a search of many sites, shapes and spins in r²SCAN and HSE06, on an earlier build. HSE06 relaxed those starts. To find two states that a downhill path joins, one charge's structure is then given the other charge and relaxed. Each method relaxed both states at those spins, and followed each along the line through the minima, with closed shells kept unpolarised. Lower electronic states were searched for at both minima's structures, and not at the other points. The points take a looser SCF tolerance than the default, which moved a test's energy by under 0.2 meV. Where the carrier leaves its orbital on the defect, the difference of the two curves is extended as a straight line. Levels have Kumagai and Oba's correction (Phys. Rev. B 89, 195205), and count from that method's own band edges. The ions beyond the cell are added, as a second vibration that a point charge displaces, to the relaxation energies, Huang–Rhys factors, light, barriers and cross-sections. Cross-sections follow Alkauskas, Yan and Van de Walle (Phys. Rev. B 90, 075202), on each method's anharmonic curves. All take HSE06's electron–phonon coupling with the bands within 26 meV of the edge, uncorrected for the cell's charge, and a point charge's Sommerfeld factor at HSE06's harmonic mean mass. That analysis is by our own code. There is no spin–orbit coupling, dispersion term, vibrational entropy or narrowing of the gap by vibrations.", "lab_check": {"result": "This kind missed most of the marks that were set before it was compared with measurements. Only its levels passed. The figures are HSE06's, mostly for Si, Ge and GaN, and no gate oxide or silicon nitride was checked.", "levels": "Passed in HSE06 and DD-r²SCAN, and missed in the other two. 55 of 57 were found, and missed by 0.13 eV on average (10% of the gap), and by up to 0.67. DD-r²SCAN's missed by 0.13, HISS's by 0.18 and r²SCAN's by 0.28. Differences within a host missed by 0.14 eV, which is 90% of their mean size, though those over 0.2 eV had the right sign in 93% of pairs. The only three in oxides (Ga₂O₃ and ZnO) were all about 0.4 eV too shallow (34 to 71% of their depth). HSE06's gaps of GaN and AlN are 8% too narrow, and the other hybrids' 5 to 16% too wide. Oxides' gaps may be further off.", "relaxation_energies": "Missed. 20 were too large by 0.17 eV on average (53% of the measured mean), as an offset and not a factor, and the other hybrids' were larger still. In GaN about 0.07 eV of that comes from how the measured ones are defined. Changes within a host were good to 28%, and those over 0.1 eV had the right sign in 96% of pairs. Ten phonon energies were 37% too low, largely as they leave out the ions beyond the cell.", "light": "Missed. All 16 energies were too low, by 0.45 eV on average (17%; DD-r²SCAN's missed by 12% and HISS's by 11%) and by up to 1.3 in ZnO, though changes over 0.2 eV within a host all had the right sign. Ten widths in GaN were within 11% on average, but their order was unreliable.", "cross_sections": "Missed badly. 30 of 44 got a value. The 16 that release under three times their relaxation energy were off by a median factor of 10, and by up to 10⁵. The other 14 were off by a median factor of about 6,000, and by up to 10¹⁰ or more, nearly all too low, as were all 7 at attractive centres.", "barriers": "Missed. The cross-sections' own had a value for only 11, which missed by 0.02 eV on average, or as much as their size. Of the 16 classical barriers on the curves, 8 were under 0.1 eV, and the rest were 0.12 to 2.3 eV. So a high barrier or a small cross-section here doesn't show that the real capture is slow."}, "known_error": "A random sample, of 69 levels of 25 defects, was repeated in HSE06 in a cell about twice as large, at one k-point. In gaps over 2 eV the levels moved by 0.3% of the gap on average, the relaxation energies by 1.5% of their mean and the barriers by 5% of theirs. In narrower gaps those were 1.3%, 7% and 27%, the last mostly in a few cases. Cross-sections typically moved under twofold, but at worst by over 10⁵ (in Ge). By the later, fuller set of those repeats, about one in nine distances between the minima, and one in seven Huang–Rhys factors, moved by 10% or more. Searching 26 crossings in all coordinates changed their barriers by about 20% of their mean, and lowered 5 by over 0.1 eV. In a small cell, VASP's HSE06 repeated 172 sums of the two relaxation energies to 0.3% of their mean in the wider gaps, and to 0.5% in the narrower. In one more it ended in another electronic state, and was 55% higher. A barrier that rests on an extended curve is rough. Searching 61 defects again, with three times the random moves, found a lower state at 7 of their 183 stable charges (4%).", "definitions": "Q is the mass-weighted distance along the straight line from the higher charge's minimum (x = 0) to the lower's (x = 1). A charge's relaxation energy is its energy at the other's structure above its own minimum. Its phonon energy is from the cell's curvature along Q about that minimum, and its Huang–Rhys factor counts the phonons in its relaxation. A barrier on the curves is the least classical energy at which the two states meet, with the carrier at its band's edge. Tunnelling or a crossing off the line can make a real activation energy far lower, and a repulsive centre's field adds to it. Marcus's is (released − λ)²/4λ, for the mean relaxation energy λ, where the two are within twofold. A capture is inverted if it releases more than the final charge's relaxation energy. Light's energies are vertical ones, between the level and that band's edge. They're given where they lie in the gap and both charges keep the carrier on the defect, and don't show that it glows. A width is at half height, for a Gaussian. It takes one vibration along the line for all those in the cell, and so is narrower than they would give wherever soft and stiff ones both take part. A cross-section is for direct capture by many phonons alone, into one final structure, and is the coefficient over √(3kT/m), with the density-of-states mass. It leaves out capture through excited or hydrogen-like states, other vibrations, Auger capture and light, so a real one can be far larger. The carrier is taken to be in its band, though many oxides trap holes by themselves. A host's atom between the sites, with an empty site beside it, has sometimes just swung aside by about 1 Å, with its bonds whole. A small v is a vacancy.", "notes_with_values_in_HSE06_unless_they_name_another_method": ["Some of these results are doubtful; see the notes after them."], "band_gap_eV": {"HSE06": 8.11, "DD-r²SCAN": 10.15, "HISS": 9.45, "r²SCAN": 7.15}, "level_above_valence_band_eV": {"HSE06": 6.9, "DD-r²SCAN": 8.03, "HISS": 7.68, "r²SCAN": 6.07}, "distance_between_the_minima_u½Å": {"HSE06": 5.27, "DD-r²SCAN": 5.07, "HISS": 5.11, "r²SCAN": 5.3}, "longest_move_of_an_atom_Å": {"HSE06": 0.84, "DD-r²SCAN": 0.83, "HISS": 0.83, "r²SCAN": 0.85}, "part_of_each_relaxation_energy_from_ions_beyond_the_cell_eV": 0.39, "states": [{"charge": 0, "net_spin_μB": 0, "structure_in_HSE06": "One F lies 0.66 Å from a 4-fold site of O, with 2 Al at 1.82 to 1.86 Å, 1 Hf at 2.17 Å and 1 O at 2.31 Å. One Hf lies 0.30 Å from a 6-fold site of Al, with 5 O at 2.04 to 2.13 Å, 1 F at 2.17 Å and 1 Al at 2.62 Å. Those two atoms are 2.17 Å apart.", "relaxation_energy_eV": {"HSE06": 1.74, "DD-r²SCAN": 1.92, "HISS": 1.92, "r²SCAN": 1.74}, "phonon_energy_meV": {"HSE06": 31, "DD-r²SCAN": 33, "HISS": 32, "r²SCAN": 31}, "Huang_Rhys_factor": {"HSE06": 47.0, "DD-r²SCAN": 51.0, "HISS": 51.0, "r²SCAN": 47.0}}, {"charge": -1, "net_spin_μB": 1, "structure_in_HSE06": "One F lies between the sites, with 1 Al at 1.71 Å and 1 Hf at 2.11 Å. One Hf lies 0.30 Å from a 6-fold site of Al, with 5 O at 2.08 to 2.23 Å, 1 F at 2.11 Å and 2 Al at 2.59 to 2.66 Å. A 4-fold site of O is empty, 1.22 Å from the F and 1.68 Å from the Hf. Those two atoms are 2.11 Å apart.", "relaxation_energy_eV": {"HSE06": 1.62, "DD-r²SCAN": 1.67, "HISS": 1.64, "r²SCAN": 1.66}, "phonon_energy_meV": {"HSE06": 29, "DD-r²SCAN": 30, "HISS": 30, "r²SCAN": 29}, "Huang_Rhys_factor": {"HSE06": 45.0, "DD-r²SCAN": 46.0, "HISS": 45.0, "r²SCAN": 47.0}}], "electron_capture": {"reaction": "F_O–Hf_Al(0) + e⁻ → F_O–Hf_Al(-1)", "centre": "neutral", "energy_released_eV": {"HSE06": 1.21, "DD-r²SCAN": 2.12, "HISS": 1.76, "r²SCAN": 1.08}, "barrier_on_the_curves_eV": {"HSE06": 0.07, "HISS": 0.01}, "Marcus's_barrier_eV": {"HSE06": 0.03, "DD-r²SCAN": 0.01, "HISS": 0.0, "r²SCAN": 0.06}, "emitted_light_eV": {"DD-r²SCAN": 0.46, "HISS": 0.13}, "absorbed_light_that_frees_the_carrier_eV": {"HSE06": 2.95, "DD-r²SCAN": 4.05, "HISS": 3.69, "r²SCAN": 2.81}, "direct_multiphonon_cross_section_at_300_K_cm²": {"HSE06": 2.7e-15, "DD-r²SCAN": 1.9e-15, "HISS": 1e-14, "r²SCAN": 3.2e-16}, "its_range_among_the_hybrids_in_decades": 0.7, "in_HSE06": {"coupling_eV_per_u½Å": 0.019, "coupling_taken_at": "F_O–Hf_Al(-1)", "Sommerfeld_factor_at_300_K": 1.0, "coefficient_at_300_K_cm³_per_s": 5.2e-08, "cross_section_cm²": {"150 K": 3.3e-15, "450 K": 2.7e-15}, "its_activation_energy_near_300_K_eV": 0.0}}, "hole_capture": {"reaction": "F_O–Hf_Al(-1) + h⁺ → F_O–Hf_Al(0)", "centre": "attractive", "energy_released_eV": {"HSE06": 6.9, "DD-r²SCAN": 8.03, "HISS": 7.68, "r²SCAN": 6.07}, "barrier_on_the_curves_eV": {"HSE06": "over 2.5", "DD-r²SCAN": "over 2.5", "HISS": "over 2.5", "r²SCAN": "over 2.5"}, "Marcus's_barrier_eV": {"HSE06": "over 2.5", "DD-r²SCAN": "over 2.5", "HISS": "over 2.5", "r²SCAN": "over 2.5"}, "emitted_light_eV": {"HSE06": 5.16, "DD-r²SCAN": 6.1, "HISS": 5.76, "r²SCAN": 4.34}, "its_width_at_0_K_eV": {"HSE06": 0.56, "DD-r²SCAN": 0.57, "HISS": 0.57, "r²SCAN": 0.56}, "absorbed_light_that_frees_the_carrier_eV": {"DD-r²SCAN": 9.69, "HISS": 9.32}, "doubts_on_the_cross_section": "In HSE06 the capture releases over three times its relaxation energy, where one vibration gives far too little, and other routes usually take over. An attractive centre often captures much faster through its hydrogen-like states.", "direct_multiphonon_cross_section_at_300_K_cm²": {"HSE06": "under 1e-24", "DD-r²SCAN": "under 1e-24", "HISS": "under 1e-24", "r²SCAN": "under 1e-24"}, "in_HSE06": {"coupling_eV_per_u½Å": 0.0017, "coupling_taken_at": "F_O–Hf_Al(0)", "Sommerfeld_factor_at_300_K": 15.0}}, "agreement_between_methods": {"the_level_lies": {"in the gap's upper half": "HSE06, DD-r²SCAN, HISS and r²SCAN"}, "the_lower_barrier_on_the_curves_is": {"the electron's": "HSE06, DD-r²SCAN, HISS and r²SCAN"}, "the_electron's_capture_is": {"not inverted": "HSE06 and r²SCAN", "inverted": "DD-r²SCAN and HISS"}, "the_hole's_capture_is": {"inverted": "HSE06, DD-r²SCAN, HISS and r²SCAN"}, "range_of_λ_among_the_hybrids_as_percent_of_its_mean": 7}, "atoms_in_HSE06": {"orbital_that_takes_the_carrier": "By Löwdin's projections at x = 0.5 and one k-point, which can make like atoms differ, it has 60% on Hf1 (mostly d), 14% on Al1 (mostly p) and 5% on O3 (mostly p), and 1% on the half of the atoms that is furthest from the defect.", "bonds_and_near_distances_that_change_most_Å_from_0_to_-1": ["Al1–F1 1.825 → 2.419", "Hf1–Al1 2.98 → 2.66", "O2–Al3 2.475 → 2.261", "Al3–O1 2.486 → 2.280", "Al2–F1 1.864 → 1.711", "Al1–O6 2.010 → 2.164", "Al1–O3 1.940 → 2.085"], "columns": "atom | place at x = 0, in Å from the defect's middle | move to x = 1, in Å | moments at x = 0 and 1, in μB | Bader charges likewise", "nearest_atoms": ["F1 | -0.56 -0.86 0.37 | -0.67 0.41 -0.32 | 0.00 0.04 | -0.94 -0.93", "Hf1 | 0.56 0.86 -0.37 | -0.06 -0.18 -0.06 | 0.00 0.45 | 1.80 1.67", "Al1 | 0.58 -2.12 -0.29 | 0.08 0.16 0.17 | 0.00 0.16 | 2.59 2.14", "Al2 | -1.94 -0.53 1.57 | -0.04 0.04 0.00 | 0.00 0.01 | 2.59 2.59", "O1 | -0.32 2.45 0.56 | 0.01 -0.15 0.12 | 0.00 0.06 | -1.61 -1.65", "O2 | 2.36 0.91 0.60 | -0.11 0.03 0.10 | 0.00 0.01 | -1.62 -1.65", "O3 | 1.29 -0.78 -1.50 | 0.11 0.03 -0.15 | 0.00 0.08 | -1.65 -1.66", "O4 | -1.23 0.98 -1.50 | 0.01 0.10 -0.11 | 0.00 0.00 | -1.65 -1.65", "O5 | 1.56 2.35 -1.49 | -0.01 -0.04 -0.02 | 0.00 0.01 | -1.65 -1.67", "O6 | -0.93 -2.00 -1.61 | 0.03 0.03 -0.01 | 0.00 0.01 | -1.72 -1.71", "O7 | -2.62 -2.03 0.68 | -0.05 -0.04 0.06 | 0.00 0.00 | -1.72 -1.72", "Al3 | 0.52 0.84 2.25 | 0.01 -0.06 -0.10 | 0.00 0.08 | 2.20 2.09"]}, "curves_in_HSE06": {"columns": "x | Q in u½Å | the cell's energy in eV above its own minimum, of F_O–Hf_Al(0) | of F_O–Hf_Al(-1). Brackets mark a point that the curve leaves out, as one charge's electrons are changing their state there or before it, and a dash one that wasn't obtained.", "points": ["-0.79 | -4.19 | 2.602 | –", "-0.59 | -3.12 | 1.404 | –", "-0.40 | -2.11 | 0.617 | (2.016)", "-0.22 | -1.17 | 0.179 | 1.563", "0.00 | 0.00 | 0.000 | 1.227", "0.12 | 0.66 | 0.047 | 1.071", "0.25 | 1.32 | 0.169 | 0.898", "0.38 | 1.98 | 0.335 | 0.701", "0.50 | 2.64 | 0.519 | 0.498", "0.62 | 3.30 | 0.703 | 0.308", "0.75 | 3.96 | 0.889 | 0.151", "0.88 | 4.61 | 1.095 | 0.042", "1.00 | 5.27 | 1.345 | 0.000", "1.24 | 6.52 | 2.040 | 0.189", "1.41 | 7.45 | 2.821 | 0.628", "1.60 | 8.42 | 3.942 | 1.416", "1.79 | 9.43 | 5.459 | 2.609"]}, "host_crystal": {"primitive_cell_Å": ["-4.7596 0.0000 0.0000", "2.3798 -4.1219 0.0000", "-2.3798 1.3740 4.3321"], "supercell_matrix": [[-2, -3, -1], [0, 2, -1], [3, 0, -1]], "nearest_image_Å": 12.7, "means_over_directions_in_r²SCAN": {"optical_permittivity": 3.1, "static_permittivity": 10.1, "mean_longitudinal_optical_phonon_meV": 108}, "masses_of_one_band_and_valley_in_HSE06": {"electron": {"density_of_states": 0.38, "harmonic_mean": 0.38}, "hole": {"density_of_states": 2.1, "harmonic_mean": 0.9}}}, "notes_on_the_results": {"notes_with_values_in_HSE06_unless_they_name_another_method": ["At the other charge's structure F_O–Hf_Al(0) has a lower electronic state than the one whose values are given: by 0.17 eV in DD-r²SCAN (net spin 0 μB), 0.09 eV in HISS (net spin 0 μB) and 0.08 eV in r²SCAN (net spin 0 μB).", "This F_O–Hf_Al(-1) lies 0.25 eV above the lowest that was found at that charge, and so is metastable. The level between the two charges' lowest states is at 6.65 eV from the valence band's edge.", "In F_O–Hf_Al(-1), F has left its site.", "In HSE06, DD-r²SCAN, HISS and r²SCAN an atom moves by over 0.6 Å, so one straight vibration describes the change only roughly."]}, "run_times": ["HSE06 relaxation and search for lower electronic states in our DFT code, 4 runs (190 atoms): 37 to 44 s each on one H100.", "HSE06 in our DFT code: both charges' relaxations, the points of both curves, and the searches for lower electronic states (190 atoms): 265 s on one H100.", "HSE06 relaxation of the perfect supercell, and band edges in the primitive cell, in our DFT code (190 atoms): 22 s on one H200.", "HSE06 electron–phonon couplings with the band edges in our DFT code (190 atoms): 118 s on one H100.", "DD-r²SCAN in our DFT code: both charges' relaxations, the points of both curves, and the searches for lower electronic states (190 atoms): 335 s on one H100.", "DD-r²SCAN relaxation of the perfect supercell, and band edges in the primitive cell, in our DFT code (190 atoms): 15 s on one H100.", "HISS in our DFT code: both charges' relaxations, the points of both curves, and the searches for lower electronic states (190 atoms): 295 s on one H100.", "HISS relaxation of the perfect supercell, and band edges in the primitive cell, in our DFT code (190 atoms): 28 s on one H200.", "r²SCAN in our DFT code: both charges' relaxations, the points of both curves, and the searches for lower electronic states (190 atoms): 1,394 s on 32 vCPUs (AMD EPYC 9755).", "r²SCAN relaxation of the perfect supercell, and band edges in the primitive cell, in our DFT code (190 atoms): 20 s on 32 vCPUs (Intel Xeon)."]}